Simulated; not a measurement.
{"material": "amorphous Al₀.₆La₀.₄O₁.₅ on Ge", "family": "amorphous insulators on silicon, germanium and other cubic channels", "design": {"channel": "Ge", "host": "Al", "guest": "La", "share": 0.4, "nitrogen": 0}, "what": "band alignment of amorphous Al₀.₆La₀.₄O₁.₅ and Ge(001), as the mean of 10 stacks", "method": "A stack is periodic, with two abrupt interfaces on Ge(001), and has no native oxide, interlayer, hydrogen or fixed charge. The insulator has just enough extra anions to take the electrons of the faces' cut bonds. The insulator was melted and quenched between the faces by the learned potential PET-MAD, with every mass set to 25 u, under restraints that keep the channel whole, its back bonds free of anions, the anions apart and the film unpolarised. Then r²SCAN relaxed it for up to about eight steps at one k-point, with the channel's inner planes held, and lined up the two sides by the potentials at their atoms. The insulator's edges are medians over 6 cells of the glass alone, which PET-MAD quenched and r²SCAN relaxed. They are from PBE0 with 1/ε∞ of exact exchange, in one snapshot of PET-MAD's zero-point and 300 K vibrations. The channel's edges are HSE06's at r²SCAN's lattice, with the valence edge raised as spin–orbit coupling raises r²SCAN's. The code is our DFT code, but for the channel's lattice and spin–orbit shift and the glass's ε∞, which are VASP's. The optical permittivity is from r²SCAN in VASP.", "check_against_measurements": {"summary": "This method failed its check, against internal photoemission from one group on 12 channels and photoemission from seven groups on silicon. Between channels, a change in the insulator's conduction edge over the channel's valence edge was 0.68 eV off (root mean square), where 0.5 was allowed and predicting no change gives 0.70. A change of insulator was 0.69 eV off for electrons, against 0.64, and 0.87 for holes, against 0.92. Without silica, both were about twice as far off as predicting no change. Against internal photoemission, the conduction edges of insulators other than silica lay 0.5 eV too low on silicon, on average, and 0.5 eV too high on germanium. Barriers for holes were 0.7 eV too high on average, and Al₂O₃'s and HfO₂'s on silicon 0.9 to 2.3 eV too high. Nine of the alloy channels weren't compared, SiGe among them. The channel's gap, which the barrier for electrons subtracts, is unchecked, as are the density, the permittivity and the bonds.", "properties": {}}, "caveats": ["The potential feels no long-range field, and it sets where the ions near the interface end up, and so the interface's dipole. Melting eight pairs again in r²SCAN moved their mean barriers by up to 0.7 eV, and the standard errors leave that out.", "A stack has a gap if r²SCAN gives it over 0.3 eV at its one k-point. The others are averaged in, and the mean is unsound if they are the majority.", "By our own rule, a cell is partly crystallised if its cations' strongest Bragg peak is over half a perfect crystal's. Glassy ones have 0.15 to 0.4 of it, and some lie between.", "The hybrid's gaps of these glasses can miss those of real films by about 2 eV either way. Silica's is 9.9 eV against a measured 8.9 (Afanas'ev and Stesmans, 2000)."], "against_photoemission": "This very pair wasn't compared. In the check's Al₂O₃ on Ge, the insulator's conduction edge over the channel's valence edge is 0.58 eV above one group's measured value, and the barrier for holes is 0.48 eV above what follows from that group's gap of the insulator. This design may miss by another amount.", "percent_of_stacks_with_a_gap": 90.0, "channel_gap_ev": 0.618, "values": {"electron_barrier_ev": 2.874, "hole_barrier_ev": 2.834, "insulator_gap_ev": 6.326, "density_g_cm3": 4.469, "optical_permittivity": 3.275}, "standard_errors_of_sampling": {"electron_barrier_ev": 0.116, "hole_barrier_ev": 0.109, "insulator_gap_ev": 0.078, "density_g_cm3": 0.034, "optical_permittivity": 0.022}, "standard_deviation_between_stacks_ev": 0.312, "with_the_glass_edges_from": {"r2scan": {"electron_barrier_ev": 2.14, "hole_barrier_ev": 1.505}, "hse06": {"electron_barrier_ev": 2.438, "hole_barrier_ev": 2.247}, "dielectric_dependent_pbe0_at_rest": {"electron_barrier_ev": 2.955, "hole_barrier_ev": 2.99}}, "partly_crystallised_but_counted_with_the_rest": {"stacks": "0 of 10", "cells_of_the_glass": "0 of 6"}, "definitions": "The barrier for holes is the channel's valence edge less the insulator's, and that for electrons is the insulator's conduction edge less the channel's. By our own rule, the glass's valence edge passes over one filled level for every 20 anions, which in oxides usually puts it 0.2 to 0.7 eV under the highest, and with nitrogen can put it further. Its conduction edge passes over up to as many empty levels that are spread over fewer than ten atoms.", "run_times": ["r²SCAN and HSE06 on the channel's crystal in our DFT code (8 atoms): 44 s on 16 vCPUs (Intel Xeon).", "melt, quench and vibrations of the glass with PET-MAD, 6 runs (105 atoms): 1,071 to 1,302 s each on 4 vCPUs (Intel Xeon).", "r²SCAN relaxation of the glass in our DFT code, 6 runs (105 atoms): 210 to 512 s each on 16 vCPUs (AMD EPYC, Intel Xeon).", "levels of the glass in our DFT code, once with HSE06 and twice with dielectric-dependent PBE0, 6 runs (105 atoms): 208 to 375 s each on 16 vCPUs (AMD EPYC).", "melt and quench of the insulator on the channel with PET-MAD, 10 runs (234 atoms): 540 to 1,169 s each on 16 vCPUs (AMD EPYC, Intel Xeon).", "r²SCAN relaxation of the stack in our DFT code, 10 runs (234 atoms): 263 to 617 s each on 16 vCPUs (AMD EPYC, Intel Xeon)."]}